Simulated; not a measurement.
{"formula": "CoPtSbO6", "space_group": "P4_2nm", "property": "relaxed structure and formation energy", "method": {"name": "r²SCAN+U (U = 2.3 eV on Co)", "program": "dft", "known_error": "On oxides and halides with a U in our tests, it missed measured formation enthalpies by 0.03 eV per atom and volumes by 1% on average. Its competing phases and elements may have used one too. Put on one zero, their energies agreed within 0.13 meV per atom in nine of ten, but about one magnetic run in fifty ended in another state."}, "notes": ["A learned potential took the relaxation's first steps, and DFT finished it. No distortion of lower symmetry was looked for, except any that an order of spins or orbitals brings, so the crystal may be unstable against one.", "The values with spin–orbit coupling rest on a further run, with no atom moved and the spins started along c. All the others leave it out.", "The hull is built from a list of measured and predicted phases of these elements, in the same method. Most of those were relaxed by a learned potential and then loosely by DFT, which in a few left the potential's cell as it was.", "The energies of the metals with a U, and of O₂, F₂ and Cl₂, each have a shift that is fitted to measured formation enthalpies.", "A label such as O1 counts that element's sites, in the structure's order.", "Our list of phases has no other structure of this formula, so none was compared.", "Its gap is called direct or indirect in the zone of the magnetic cell, which is twice as large as the crystal's primitive cell and folds its bands.", "In our tests on oxides, the gap in r²SCAN with a U missed measured ones by 0.5 eV on average, and was about as often too wide as too narrow.", "r²SCAN+U can choose the wrong magnetic order, or give one to a crystal that really has none."], "caution": "Some of these results are doubtful; see the notes after them.", "values": {"formation_energy_eV_per_atom": -1.216, "energy_above_hull_meV_per_atom": 12, "band_gap_eV": 0.83, "gap_is_direct": false, "least_direct_gap_eV": 0.84, "density_g_per_cm3": 8.03, "volume_Å3_per_atom": 10.85, "magnetic_order": "antiferromagnetic", "kind_of_order_is_decided_in_this_method": false, "net_moment_μB_per_formula_unit": 0.0, "formation_energy_with_spin_orbit_eV_per_atom": -1.223, "band_gap_with_spin_orbit_eV": 0.8, "dimensions_of_bonding": 3, "is_polar": true, "nearest_neighbours_Å": {"Co–O": 1.98, "Pt–O": 1.99, "Sb–O": 1.99}, "neighbours": {"Co": "6 O (4 at 1.98 and 2 at 1.99 Å) [CoO₆ octahedron, angles 77 to 102°]", "Pt": "6 O (2 at 1.99, 2 at 2.00 and 2 at 2.01 Å) [PtO₆ octahedron, angles 77 to 103°]", "Sb": "6 O (4 at 1.99 and 2 at 2.00 Å) [SbO₆ octahedron, angles 78 to 102°]", "O1": "1 Co at 1.99 Å, 1 Sb at 1.99 Å and 1 Pt at 2.00 Å", "O2": "1 Co at 1.98 Å, 1 Sb at 1.99 Å and 1 Pt at 1.99 Å", "O3": "1 Co at 1.98 Å, 1 Sb at 2.00 Å and 1 Pt at 2.01 Å"}, "shortest_distances_of_other_pairs_Å": {"Co–Sb": 3.08, "Pt–Sb": 3.13, "Co–Pt": 3.13}, "lowest_mixture_of_other_formulas": [{"formula": "CoSb2O6", "space_group": "P4_2/mnm", "share_of_atoms": 0.5, "formation_energy_eV_per_atom": -1.635, "structure_is_from": "the Materials Project"}, {"formula": "PtO2", "space_group": "Pnnm", "share_of_atoms": 0.333, "formation_energy_eV_per_atom": -0.724, "structure_is_from": "the Materials Project"}, {"formula": "Co3O4", "space_group": "Fd-3m", "share_of_atoms": 0.13, "formation_energy_eV_per_atom": -1.309, "structure_is_from": "the Materials Project"}, {"formula": "O2", "share_of_atoms": 0.037}], "energy_above_that_mixture_meV_per_atom": 12}, "structure": {"cell": {"a": 4.573, "c": 9.337}, "sites": [["Co", "2a", 0, 0, 0], ["Pt", "2a", 0, 0, 0.335], ["Sb", "2a", 0, 0, 0.6698], ["O", "4c", 0.1917, 0.1917, 0.1668], ["O", "4c", 0.1927, 0.1927, 0.8354], ["O", "4c", 0.1945, 0.1945, 0.503]], "relaxed_in": "r²SCAN+U (U = 2.3 eV on Co)", "before_relaxation": {"source": "a guess, made by putting other elements into another crystal's structure, and relaxing or resizing it with learned potentials", "space_group": "P4_2nm", "cell": {"a": 4.521, "c": 9.193}, "sites": [["Co", "2a", 0, 0, 0], ["Pt", "2a", 0, 0, 0.3347], ["Sb", "2a", 0, 0, 0.6681], ["O", "4c", 0.1887, 0.1887, 0.1607], ["O", "4c", 0.1888, 0.1888, 0.8384], ["O", "4c", 0.2005, 0.2005, 0.5036]]}}, "notes_on_the_results": {"notes": ["Through its 6 O, Co shares edges with 1 Pt and 1 Sb, and corners with 4 Pt and 4 Sb. Through its 6 O, Pt shares edges with 1 Co and 1 Sb, and corners with 4 Co and 4 Sb. Through its 6 O, Sb shares edges with 1 Co and 1 Pt, and corners with 4 Co and 4 Pt.", "The formation energy is relative to Co's fitted energy, fcc Pt, rhombohedral Sb and O₂'s fitted energy.", "The relaxed crystal is itself among the listed phases, one built by analogy with a form of PtCrSbO₆.", "Occupations of the d shells' natural orbitals, out of 1 for each spin, with U = 2.3 eV on Co: Co, majority 1.00 × 3, 0.99 × 2 and minority 0.99, 0.33, 0.22, 0.21, 0.17.", "The electrons with a U may settle in several states, and this is the lowest that a search found in this cell."]}, "run_times": {"relaxation_and_ground_state": ["The learned potential PET-OMat, first guess at the structure, which DFT may not use (18 atoms): 10 s on 4 vCPUs (AMD EPYC).", "r²SCAN+U single point, 13 runs: from 13 s (18 atoms, 75 k-points, light settings) to 52 s (18 atoms, 192 k-points, spin-polarised) on 4 vCPUs (AMD EPYC), summing to 6.7 min.", "r²SCAN+U single point, 12 runs (spin-polarised): from 13 s (18 atoms, 128 k-points, light settings) to 56 s (36 atoms, 96 k-points) on 16 vCPUs (AMD EPYC), summing to 6.1 min.", "r²SCAN+U search for the lowest filling of the orbitals, 3 runs (spin-polarised, light settings): from 38 s (36 atoms, 8 k-points) to 4.9 min (18 atoms, 16 k-points) on 4 vCPUs (AMD EPYC), summing to 7.2 min.", "r²SCAN+U relaxation (18 atoms, 75 k-points, 6 steps): 27 s on 4 vCPUs (AMD EPYC).", "r²SCAN+U relaxation, 3 runs (spin-polarised): from 25 s (18 atoms, 100 k-points, 8 steps) to 56 s (36 atoms, 75 k-points, 8 steps) on 16 vCPUs (AMD EPYC), summing to 2.2 min.", "r²SCAN+U single point with band energies, 4 runs (36 atoms, spin-polarised): from 39 s (45 k-points, bands at 14 k-points) to 2.1 min (96 k-points, bands at 114 k-points) on 16 vCPUs (AMD EPYC), summing to 5.5 min.", "r²SCAN+U+SOC single point with band energies (36 atoms, 45 k-points, bands at 14 k-points): 11 min on 16 vCPUs (AMD EPYC).", "Together these used 7.7 vCPU-hours."]}}